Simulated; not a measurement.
{"formula": "BaCuAg", "space_group": "P-6m2", "property": "plasma frequency and Fermi velocity", "method": {"name": "r²SCAN", "program": "The DFT code and BoltzTraP2 26.3.1", "known_error": "In our tests on 28 metals, its plasma frequencies missed the measured ones by 13% in the median and were mostly too high, most of all in the magnets Fe and FeSn, at 1.7 and 2.6 times the measured."}, "notes": ["BoltzTraP2 interpolated the bands from 484 irreducible k-points. The sums over the Fermi surface are at 300 K, without spin–orbit coupling. The plasma frequency is Drude's, unscreened. All electrons are taken to have one mean free path λ, which isn't calculated. Correlations that make electrons heavier are left out."], "structure": {"cell": {"a": 4.602, "c": 4.463}, "sites": [["Ba", "1a", 0, 0, 0], ["Cu", "1d", "1/3", "2/3", 0.5], ["Ag", "1f", "2/3", "1/3", 0.5]], "relaxed_in": "r²SCAN", "starting_structure": "a calculated one from the Alexandria database"}, "values": {"plasma_frequency_eV": 4.11, "rms_fermi_velocity_1e5_m_per_s": 6.89, "resistivity_times_mean_free_path_1e-16_ohm_m2": 21.1, "lowest_plasma_frequency_eV": 3.38, "highest_plasma_frequency_eV": 4.43, "resistivity_times_mean_free_path_along_best_axis_1e-16_ohm_m2": 18.7, "resistivity_times_mean_free_path_along_worst_axis_1e-16_ohm_m2": 28.4}, "ground_state": {"method": "r²SCAN", "program": "dft", "energy_above_hull_meV_per_atom": 54, "magnetic_order": "none"}, "notes_on_the_results": {"notes": ["The plasma frequency is 4.43 eV in the ab plane and 3.38 along c, with a root mean square of 4.11. On their own k-mesh, these sums have 0.37 states per eV and atom at the Fermi level.", "The resistivity times λ is 18.7 × 10⁻¹⁶ Ω m² in the ab plane and 28.4 along c, with a harmonic mean of 21.1."]}, "run_times": {"this_property": ["r²SCAN single point with band energies, 5 runs (3 atoms, 9×9×9 k-mesh): from 12 s (bands at 84 k-points) to 22 s (bands at 320 k-points) on 4 vCPUs (AMD EPYC), summing to 82 s.", "BoltzTraP2, band interpolation and Boltzmann transport, 3 runs (3 atoms, 3 bands): from 8 s (192 irreducible k-points) to 18 s (484 irreducible k-points) on 4 vCPUs (Intel Xeon), summing to 35 s.", "Together these used 7.8 vCPU-minutes."]}}